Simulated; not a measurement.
{"formula": "Fe2Co3Ga", "space_group": "P-3m1", "property": "magnetocrystalline anisotropy and orbital moments", "method": {"name": "r²SCAN with spin–orbit coupling, in the projected form, by second variation, summed by tetrahedra", "program": "dft", "known_error": "On 20 ferromagnetic metals in our tests, given their measured structures and orders, it had the measured easy direction for 16 and the anisotropy constant within a factor of two for 10, but another order can reverse its sign. r²SCAN has no unique form for spins that can tilt. On 60 random magnets with small cells, in the DFT code but with smearing, older PAW data and coarser k-meshes, the spin–orbit part in its multicollinear form, which we trust less, differed from the projected form's by a median of 21%, and had the other sign for 6. In the projected form, second variation came within 10% of self-consistent runs for 56 of the 58 of those that had both."}, "notes": ["The anisotropy is for 0 K, and includes the dipolar energy. We haven't tested the orbital moments against measurements.", "An element's sites are numbered as they come in the structure.", "The remaining notes are on the crystal's structure and ground state.", "r²SCAN can give a metal moments that are too large, or that the real one lacks, and can choose the wrong order."], "caution": "Some of these results are doubtful; see the notes after them.", "structure": {"cell": {"a": 4.011, "c": 9.839}, "sites": [["Fe", "1a", 0, 0, 0], ["Fe", "1b", 0, 0, 0.5], ["Fe", "2d", "1/3", "2/3", 0.169], ["Co", "2c", 0, 0, 0.2455], ["Co", "2d", "1/3", "2/3", 0.4168], ["Co", "2d", "1/3", "2/3", 0.9212], ["Ga", "2d", "1/3", "2/3", 0.6665]], "relaxed_in": "r²SCAN", "starting_structure": "a calculated one from the Alexandria database"}, "values": {"anisotropy_constant_MJ_per_m3": -0.0002, "anisotropy_energy_meV_per_magnetic_atom": 0.0, "easy_plane_at_right_angles_to": "c", "direction_is_clear_of_the_k_point_error": false, "spin_magnetisation_T": 1.7, "orbital_moments_μB": {"spins along c": {"Fe1": 0.05, "Fe2": 0.046, "Fe3": 0.047, "Co1": 0.048, "Co2": 0.038, "Co3": 0.061}, "spins along a": {"Fe1": 0.048, "Fe2": 0.046, "Fe3": 0.048, "Co1": 0.051, "Co2": 0.041, "Co3": 0.055}}}, "ground_state": {"method": "r²SCAN", "program": "dft", "energy_above_hull_meV_per_atom": 0, "magnetic_order": "ferromagnetic"}, "notes_on_the_results": {"notes": ["Spin–orbit coupling is added to the collinear state by second variation. In r²SCAN the spin moments within atomic spheres are Fe1 3.04, Fe2 2.96, Fe3 3.00, Co1 1.57, Co2 1.37, Co3 1.77, Ga −0.07 μB. The magnetic atoms are taken to be those of Fe1, Fe2, Fe3, Co1, Co2 and Co3.", "The spins come out lying in the plane at right angles to c. Along c they cost 0.0000 meV per magnetic atom more, so K = −0.0002 MJ/m³, to within about 0.0099 from the k-points and how they are summed. K is too near its error, so which direction is easier isn't settled.", "In meV per magnetic atom, the energy along a less that along c is made of +0.0061 from spin–orbit coupling in second variation with smearing, +0.0004 from removing the smearing and −0.0065 from the dipolar fields between the atoms (without a sample's shape). Half the change in each element's spin–orbit energy is Fe +0.0017, Co +0.0033, Ga +0.0010. That splits what two elements cause together equally between them, and would add up to the first part if second order were exact.", "Orbital moments are means over a site's atoms, projected on orthogonalised (Löwdin) atomic orbitals, in second variation, and positive where parallel to the atom's spin.", "The anisotropy field 2|K|/M would be 0.0003 T, but no field, magnetic hardness or energy product is given as a value, since K's sign isn't settled.", "The dipolar part is summed over the spin density of the run without spin–orbit coupling. It leaves out each atom's field on itself, taking an atom to be all the points that lie nearest to it. With touching spheres as the atoms, it would be −0.0066 meV per magnetic atom, in place of −0.0065.", "In its projected form, r²SCAN sees the spin density only along the direction that is being tested, so a tilt of the spins away from that direction has no exchange field.", "The finest k-mesh has 1,944 points. The directions' energies are summed on it by tetrahedra, which have no smearing but converge more slowly with the k-mesh. The density, the spin and orbital moments and the elements' shares have a Gaussian smearing of 0.1 eV. The PAW data and the cutoff, of 561 eV, are the defaults of the DFT code."]}, "run_times": {"this_property": ["r²SCAN single point (12 atoms, 243 k-points, spin-polarised): 47 s on 4 vCPUs (Intel Xeon).", "NumPy and SciPy, dipolar sum over the spin density: 14 s on 4 vCPUs (Intel Xeon).", "r²SCAN single point with force-theorem magnetic anisotropy, continued from the converged state (12 atoms, 243 k-points, 1,944-point k-mesh for the non-self-consistent bands, spin-polarised): 9.6 min on 4 vCPUs (Intel Xeon).", "Together these used 43 vCPU-minutes."]}}